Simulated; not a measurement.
{"formula": "InF3", "space_group": "Im-3", "property": "Bader charges", "method": {"name": "r²SCAN, with Bader's analysis of the density", "program": "our DFT code", "known_error": "In our tests on over 100 crystals, our DFT code's and VASP's mean charges of an element differed by 0.01 e in the median, and by about 0.3 e at most, in perchlorates, where our DFT code's match a calculation with all the electrons."}, "notes": ["A Bader charge is not an oxidation state: in a salt it's usually smaller, and in an alloy it also counts how the atoms share the space.", "Our own script averages the atoms' charges, and gives any maximum of the density on a bond between two like atoms of a non-metal or metalloid to those atoms.", "The remaining notes are on the crystal's structure and ground state.", "The gap of a halide in r²SCAN is typically 25 to 35% too narrow, by our tests."], "values": {"mean_charges_e": {"In": 2.26, "F": -0.75}, "mean_basin_volumes_Å3": {"In": 11.1, "F": 16.4}}, "structure": {"cell": {"a": 8.01}, "sites": [["In", "8c", 0.25, 0.25, 0.25], ["F", "24g", 0, 0.1986, 0.2932]], "relaxed_in": "r²SCAN", "starting_structure": "a calculated one from the Open Quantum Materials Database"}, "ground_state": {"method": "r²SCAN", "program": "our DFT code", "energy_above_hull_meV_per_atom": 7, "magnetic_order": "none"}, "notes_on_the_results": {"notes": ["The basins leave out 6% of the cell, where the density is under 0.001 electrons per bohr³.", "The remaining notes are on the crystal's structure and ground state.", "The crystal lies 7 meV per atom above another structure of this formula, a measured one (COD 1535574) in space group R-3c."]}, "run_times": {"this_property": ["Our DFT code, r²SCAN single point with Bader charges (16 atoms, 6×6×6 k-mesh): 11 s on 4 vCPUs (AMD EPYC)."]}}